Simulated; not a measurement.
{"formula": "C10H4Br4N2", "space_group": "Cc", "property": "band gap", "method": {"name": "HSE06, without phonons or spin–orbit coupling, but for the values that name the coupling", "program": "dft", "known_error": "In our tests on crystals of molecules or rare-gas atoms, HSE06's gap was 2 to 4.6 eV narrower than our G₀W₀'s and 3.8 narrower than one measured band gap, though 0.3 above one edge of absorption."}, "notes": ["HSE06's band edges were sought on its k-mesh, at points where the ground state's bands lie at or near their edges, and where its own levels pointed to a narrower gap. So a place that symmetry doesn't fix is usually taken from those bands, and is only rough.", "Coordinates of k are in the reciprocal axes of the conventional cell."], "structure": {"cell": {"a": 7.974, "b": 20.339, "c": 8.208, "beta": 116.44}, "sites": [["C", "4a", 0, 0.0086, 0], ["C", "4a", 0.0271, 0.0761, 0.0345], ["C", "4a", 0.1874, 0.0937, 0.1916], ["C", "4a", 0.2186, 0.3125, 0.1539], ["C", "4a", 0.2257, 0.275, 0.4142], ["C", "4a", 0.2637, 0.0185, 0.7509], ["C", "4a", 0.3097, 0.0465, 0.303], ["C", "4a", 0.3393, 0.3259, 0.5164], ["C", "4a", 0.3356, 0.3651, 0.2381], ["C", "4a", 0.3967, 0.3719, 0.4255], ["H", "4a", 0.2155, 0.1455, 0.2244], ["H", "4a", 0.384, 0.3291, 0.6614], ["H", "4a", 0.3809, 0.3982, 0.1624], ["H", "4a", 0.4346, 0.0595, 0.4244], ["N", "4a", 0.1136, 0.0373, 0.6049], ["N", "4a", 0.1647, 0.268, 0.2375], ["Br", "4a", 0.1304, 0.2989, 0.8991], ["Br", "4a", 0.1583, 0.2074, 0.5336], ["Br", "4a", 0.2821, 0.4761, 0.7984], ["Br", "4a", 0.4229, 0.0871, 0.8956]], "relaxed_in": "r²SCAN+rVV10", "starting_structure": "a measured one from the Crystallography Open Database"}, "values": {"band_gap_eV": 4.18, "gap_type": "indirect", "valence_top_at": "near k = (0.4, 0, −0.6)", "conduction_bottom_at": "zone-boundary point k = (0, 1, 0)", "least_direct_gap_eV": 4.25, "least_direct_gap_at": "near k = (0.4, 1, −0.27)", "band_gap_with_spin_orbit_eV": 4.16}, "ground_state": {"method": "r²SCAN+rVV10", "program": "dft", "energy_above_hull_meV_per_atom": 294, "band_gap_eV": 3.4, "magnetic_order": "none"}, "notes_on_the_results": {"notes": ["The gap with spin–orbit coupling is HSE06's, less the 0.02 eV that the coupling takes from the gap in r²SCAN on this structure."]}, "run_times": {"this_property": ["HSE06 single point with band energies (40 atoms, 10 k-points, bands at 6 k-points): 94 s on 16 vCPUs (Intel Xeon).", "r²SCAN single point (40 atoms, 20 k-points): 36 s on 4 vCPUs (Intel Xeon).", "r²SCAN single point (40 atoms, 75 k-points): 29 s on 16 vCPUs (Intel Xeon).", "r²SCAN single point with band energies, 2 runs (40 atoms, 20 k-points): 12 s (bands at 57 k-points) and 21 s (bands at 27 k-points) on 16 vCPUs.", "r²SCAN+SOC single point with band energies (40 atoms, 20 k-points, with a search for the band edges over many further k-points): 5.0 min on 16 vCPUs (Intel Xeon).", "Together these used 2.1 vCPU-hours.", "Of these, the runs added for a study of the band edges with spin–orbit coupling (methods run: r²SCAN, r²SCAN+SOC) used 99 vCPU-minutes.", "A calculation may also rest on runs that weren't added for it."]}}